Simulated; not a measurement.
{"formula": "Sc2AuGa", "space_group": "P4/mmm", "property": "phonon-limited electrical resistivity", "method": {"name": "An attempt at harmonic phonons and their coupling to the electrons by linear response in PBEsol, with spin–orbit coupling", "program": "dft", "known_error": "In our tests on 16 heavy metals it gave 0.6 to 1.3 times the measured resistivities, and typically 0.85 times."}, "notes": ["The second relaxation has no spin–orbit coupling.", "It's in PBEsol since we don't run r²SCAN's linear response with spin–orbit coupling."], "structure": {"cell": {"a": 3.329, "c": 6.907}, "sites": [["Sc", "2g", 0, 0, 0.2499], ["Au", "1c", 0.5, 0.5, 0], ["Ga", "1d", 0.5, 0.5, 0.5]], "relaxed_in": "r²SCAN", "starting_structure": "a calculated one from the Alexandria database"}, "values": {"resistivity_300K_microohm_cm": null}, "ground_state": {"method": "r²SCAN", "program": "dft", "energy_above_hull_meV_per_atom": 23, "magnetic_order": "none"}, "notes_on_the_results": {"notes": ["No value is given. In PBEsol it has an imaginary harmonic phonon, of 3.9i meV at q = (0.25, 0, 0.5) in the reciprocal axes of the cell that is given. The crystal may distort, or be held by its atoms' own motion, or the functional may be wrong. A mode this small can also come from too few k-points. In that phonon, Au has 45% of the atoms' mean square displacement, Sc 34% and Ga 21%. That displacement is 62% along c and 38% in the plane of a and b. Of the mean square motion between Au and its nearest neighbours (Sc), 7% is along the bonds and the rest across them. For the linear response, the crystal was first relaxed again in PBEsol, where its volume is 2.6% smaller."]}, "run_times": {"this_property": ["PBEsol single point (4 atoms, 128 k-points): 5 s on 4 vCPUs (Intel Xeon).", "PBEsol relaxation, 2 runs (4 atoms): 9 s (486 k-points, 5 steps) and 33 s (2,744 k-points, 6 steps) on 4 vCPUs (Intel Xeon).", "PBEsol+SOC DFPT electron–phonon coupling with its ground state, Boltzmann resistivity and Eliashberg equations, stopped early after an imaginary phonon (4 atoms, 432 k-points, 16-point q-mesh): 2.1 min on 60 vCPUs (Intel Xeon).", "Together these used 2.1 vCPU-hours."]}}